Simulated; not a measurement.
{"formula": "K8SnSb4", "space_group": "Fd-3m", "property": "relaxed structure and formation energy", "method": {"name": "r²SCAN+rVV10", "program": "dft"}, "notes": ["A learned potential took the relaxation's first steps, and DFT finished it. No distortion of lower symmetry was looked for, except any that an order of spins or orbitals brings, so the crystal may be unstable against one.", "The values with spin–orbit coupling rest on a further run, with no atom moved. All the others leave it out.", "The hull is built from a list of measured and predicted phases of these elements, in the same method. Most of those were relaxed by a learned potential and then loosely by DFT, which in a few left the potential's cell as it was.", "A label such as K1 counts that element's sites, in the structure's order.", "The formation energy is relative to bcc K, grey Sn and rhombohedral Sb.", "Our list of phases has no other structure of this formula, so none was compared.", "With spin–orbit coupling a gap in r²SCAN+rVV10 is usually too narrow, so it needn't be nearer the real one than the gap without."], "caution": "Some of these results are doubtful; see the notes after them.", "structure": {"origin_choice": 2, "cell": {"a": 16.224}, "sites": [["K", "16c", 0, 0, 0], ["K", "48f", 0.3986, 0.125, 0.125], ["Sn", "8a", 0.125, 0.125, 0.125], ["Sb", "32e", 0.2283, 0.2283, 0.2283]], "relaxed_in": "r²SCAN+rVV10", "before_relaxation": {"source": "a measured one from the Crystallography Open Database", "space_group": "Fd-3m", "origin_choice": 2, "cell": {"a": 16.279}, "sites": [["K", "16c", 0, 0, 0], ["K", "48f", 0.3987, 0.125, 0.125], ["Sn", "8a", 0.125, 0.125, 0.125], ["Sb", "32e", 0.2278, 0.2278, 0.2278]]}}, "values": {"formation_energy_eV_per_atom": -0.585, "energy_above_hull_meV_per_atom": 0, "cohesive_energy_eV_per_atom": 2.28, "band_gap_eV": 0.48, "gap_is_direct": false, "least_direct_gap_eV": 0.5, "density_g_per_cm3": 2.86, "volume_Å3_per_atom": 41.06, "magnetic_order": "none", "formation_energy_with_spin_orbit_eV_per_atom": -0.586, "band_gap_with_spin_orbit_eV": 0.34, "least_direct_gap_with_spin_orbit_eV": 0.35, "dimensions_of_bonding": 3, "is_polar": false, "nearest_neighbours_Å": {"Sn–Sb": 2.9, "K–Sn": 3.51, "K–Sb": 3.61}, "neighbours": {"K1": "2 Sn at 3.51 Å, 6 Sb at 3.74 Å and 6 K at 3.75 Å", "K2": "4 Sb (2 at 3.61 and 2 at 3.64 Å) and 6 K (2 at 3.75 and 4 at 4.09 Å)", "Sn": "4 Sb at 2.90 Å and 4 K at 3.51 Å", "Sb": "1 Sn at 2.90 Å and 9 K (3 at 3.61, 3 at 3.64 and 3 at 3.74 Å)"}, "lowest_mixture_of_other_formulas": [{"formula": "K5SnSb3", "space_group": "P2_1/c", "share_of_atoms": 0.692, "formation_energy_eV_per_atom": -0.559, "structure_is_from": "the Materials Project"}, {"formula": "K3Sb", "space_group": "P6_3/mmc", "share_of_atoms": 0.308, "formation_energy_eV_per_atom": -0.551, "structure_is_from": "the Materials Project"}], "energy_above_that_mixture_meV_per_atom": -28}, "measured": ["Measured at an unlisted temperature: a = 16.279 Å (Zeitschrift für Naturforschung B 43, 1156, 1988; COD 1009041). The relaxed volume is 1.0% smaller. In the measured cell, the relaxed fractional coordinates put every atom within 0.02 Å of its measured place.", "Measured: volume 41.48 Å³/atom (diffraction)."], "notes_on_the_results": {"notes": ["With a gap as narrow as this crystal's, r²SCAN+rVV10 can put the wrong valley lowest, as it does in Ge.", "The relaxed crystal is itself among the listed phases, one from the Materials Project, and the Materials Project or the COD lists a sample in its space group.", "No moments survive from a start with parallel spins.", "The band gap is indirect, from a point near k = (0.5, 0.5, 0) to Γ. At their nearest, the two edges' k-points lie 0.27 Å⁻¹ apart. The least direct gap lies at Γ. Here k is in the reciprocal axes of the conventional cell.", "Spin–orbit coupling changes the gap by at most a third, and on average narrows the direct gaps by under a third of the least one, so the bands are taken not to be inverted by it. Its band edges weren't searched for again with spin–orbit coupling, so its gap with that may be too wide.", "In r²SCAN+rVV10, a gap as narrow as this crystal's is often half the real one, or less."], "on_the_method": {"known_error": "On compounds with a large volume per atom in our tests, it missed measured formation enthalpies by 0.06 eV per atom and volumes by 1.7% on average. Its competing phases and elements may have used any of our builds. Put on one zero, their energies agreed within 0.13 meV per atom in nine of ten, but about one magnetic run in fifty ended in another state."}}, "run_times": {"relaxation_and_ground_state": ["r²SCAN+rVV10 single point, 2 runs (26 atoms): 19 s (16 k-points) and 34 s (2×2×2 k-mesh, spin-polarised) on 4 vCPUs (AMD EPYC).", "r²SCAN+rVV10 relaxation, 2 runs (26 atoms): 13 s (4×4×4 k-mesh, 2 steps) and 15 s (16 k-points, 5 steps) on 16 vCPUs (AMD EPYC).", "r²SCAN+rVV10 single point with band energies, 2 runs (26 atoms, 3×3×3 k-mesh): 12 s (bands at 9 k-points) and 18 s (bands at 23 k-points) on 16 vCPUs (AMD EPYC).", "r²SCAN+rVV10+SOC single point with band energies (26 atoms, 16 k-points, bands at 8 k-points): 30 s on 16 vCPUs (AMD EPYC).", "Together these used 27 vCPU-minutes."]}}